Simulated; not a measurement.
{"series": "The ions of Zr(vinyl)X3, in the gas", "what_changes": "the ligand X", "about": "These values are gathered from the members' own records, and the series may have further members that aren't given here. A pair of members is compared in the methods that have both. The methods disagree on it if two put it in opposite orders, each by more than any stated margin, and it's otherwise too close to tell if one is within that margin. Signs are counted likewise. A percentage is null where the mean size is within the margin. Agreement between methods doesn't show that they're right.", "quantities": [{"quantity": "the vertical ionisation energy, in eV", "methods_and_checks": ["Single points in PySCF, in a triple-zeta basis with diffuse functions (quadruple zeta for CCSD(T)), on ωB97X-D3(BJ) structures, with a shared spin–orbit shift and, unless the value is vertical, zero-point energy. A member may never have been made. The check that follows covers only the members that are marked as within it. On 24 measured vertical ionisation energies of transition metals' compounds (d⁰ and d¹⁰ halides and oxides, metallocenes and two carbonyls), ωB97M-V is off by a mean of 0.22 eV (2.3%), which passes the limit of 5% that was set beforehand, as do its trends."], "members": [{"member": "Zr(vinyl)Cl3 (X = Cl)", "note": "Zr(vinyl)Cl3 has 1 further Zr–C contact at a bonding distance (2.60 Å).", "ωB97M-V": 10.58, "PBE0-D3(BJ)": 10.3, "r²SCAN-D4": 10.05, "B2GP-PLYP-D3(BJ)": 10.5, "CCSD(T)": 10.53}, {"member": "Zr(vinyl)(NMe2)3 (X = NMe2, dimethylamido)", "ωB97M-V": 7.89, "PBE0-D3(BJ)": 7.37, "r²SCAN-D4": 7.01, "B2GP-PLYP-D3(BJ)": 7.86}, {"member": "Zr(vinyl)(OMe)3 (X = OMe, methoxo)", "ωB97M-V": 9.07, "PBE0-D3(BJ)": 8.76, "r²SCAN-D4": 8.4, "B2GP-PLYP-D3(BJ)": 8.95}], "agreement": {"margin": 0.05, "all methods": {"on_each_member's_sign": {"agree": 3, "disagree": 0}, "on_each_pair's_order": {"agree": 3, "disagree": 0}}, "PBE0-D3(BJ) against ωB97M-V": {"on_each_member's_sign": {"agree": 3, "disagree": 0}, "on_each_pair's_order": {"agree": 3, "disagree": 0}, "mean_difference": -0.37, "mean_absolute_difference_as_percent_of_the_mean_size": 4.0, "mean_absolute_difference_in_changes_between_members_as_percent_of_their_mean_size": 8.9}, "r²SCAN-D4 against ωB97M-V": {"on_each_member's_sign": {"agree": 3, "disagree": 0}, "on_each_pair's_order": {"agree": 3, "disagree": 0}, "mean_difference": -0.693, "mean_absolute_difference_as_percent_of_the_mean_size": 7.6, "mean_absolute_difference_in_changes_between_members_as_percent_of_their_mean_size": 13.0}, "B2GP-PLYP-D3(BJ) against ωB97M-V": {"on_each_member's_sign": {"agree": 3, "disagree": 0}, "on_each_pair's_order": {"agree": 3, "disagree": 0}, "mean_difference": -0.0767, "mean_absolute_difference_as_percent_of_the_mean_size": 0.8, "mean_absolute_difference_in_changes_between_members_as_percent_of_their_mean_size": 3.3}}}, {"quantity": "the adiabatic ionisation energy, in eV", "methods_and_checks": ["Single points in PySCF, in a triple-zeta basis with diffuse functions (quadruple zeta for CCSD(T)), on ωB97X-D3(BJ) structures, with a shared spin–orbit shift and, unless the value is vertical, zero-point energy. A member may never have been made. Each ion has the lowest form that any start reached. Other isomers weren't searched for, and may lie lower. The check that follows covers only the members that are marked as within it. On 23 measured adiabatic ionisation energies of transition metals' compounds (small oxides, carbonyls, Cp compounds and three monofluorides), ωB97M-V is off by a mean of 0.22 eV (2.9%), which passes the limit of 5% that was set beforehand, as do its trends."], "members": [{"member": "Zr(vinyl)Cl3 (X = Cl)", "note": "Zr(vinyl)Cl3 has 1 further Zr–C contact at a bonding distance (2.60 Å).", "ωB97M-V": 9.41, "PBE0-D3(BJ)": 9.26, "r²SCAN-D4": 9.17, "B2GP-PLYP-D3(BJ)": 9.37, "CCSD(T)": 9.48}, {"member": "Zr(vinyl)(NMe2)3 (X = NMe2, dimethylamido)", "note": "Zr(vinyl)(NMe2)3⁺ has 1 new Zr–C contact at a bonding distance (2.52 Å) and 1 new Zr–H contact at a bonding distance (2.24 Å). So this value isn't comparable with an intact ion's.", "ωB97M-V": 6.96, "PBE0-D3(BJ)": 6.79, "r²SCAN-D4": 6.67, "B2GP-PLYP-D3(BJ)": 6.95}, {"member": "Zr(vinyl)(OMe)3 (X = OMe, methoxo)", "ωB97M-V": 8.02, "PBE0-D3(BJ)": 7.89, "r²SCAN-D4": 7.74, "B2GP-PLYP-D3(BJ)": 7.93}], "agreement": {"margin": 0.05, "all methods": {"on_each_member's_sign": {"agree": 3, "disagree": 0}, "on_each_pair's_order": {"agree": 3, "disagree": 0}}, "PBE0-D3(BJ) against ωB97M-V": {"on_each_member's_sign": {"agree": 3, "disagree": 0}, "on_each_pair's_order": {"agree": 3, "disagree": 0}, "mean_difference": -0.15, "mean_absolute_difference_as_percent_of_the_mean_size": 1.8, "mean_absolute_difference_in_changes_between_members_as_percent_of_their_mean_size": 1.6}, "r²SCAN-D4 against ωB97M-V": {"on_each_member's_sign": {"agree": 3, "disagree": 0}, "on_each_pair's_order": {"agree": 3, "disagree": 0}, "mean_difference": -0.27, "mean_absolute_difference_as_percent_of_the_mean_size": 3.3, "mean_absolute_difference_in_changes_between_members_as_percent_of_their_mean_size": 2.0}, "B2GP-PLYP-D3(BJ) against ωB97M-V": {"on_each_member's_sign": {"agree": 3, "disagree": 0}, "on_each_pair's_order": {"agree": 3, "disagree": 0}, "mean_difference": -0.0467, "mean_absolute_difference_as_percent_of_the_mean_size": 0.6, "mean_absolute_difference_in_changes_between_members_as_percent_of_their_mean_size": 3.3}}}, {"quantity": "the adiabatic electron affinity, in eV", "methods_and_checks": ["Single points in PySCF, in a triple-zeta basis with diffuse functions (quadruple zeta for CCSD(T)), on ωB97X-D3(BJ) structures, with a shared spin–orbit shift and, unless the value is vertical, zero-point energy. A member may never have been made. Each ion has the lowest form that any start reached. Other isomers weren't searched for, and may lie lower. The check that follows covers only the members that are marked as within it. On 36 measured adiabatic electron affinities of transition metals' compounds (mostly oxides and carbonyls, with only two halides), ωB97M-V is off by a mean of 0.20 eV (9.8%), which passes the limit of 12% that was set beforehand, as do its trends."], "members": [{"member": "Zr(vinyl)Cl3 (X = Cl)", "note": "Zr(vinyl)Cl3 has 1 further Zr–C contact at a bonding distance (2.60 Å).", "ωB97M-V": 1.37, "PBE0-D3(BJ)": 1.36, "r²SCAN-D4": 1.33, "B2GP-PLYP-D3(BJ)": 1.24, "CCSD(T)": 1.31}, {"member": "Zr(vinyl)(NMe2)3 (X = NMe2, dimethylamido)", "note": "In ωB97M-V the anion lies above the neutral and a free electron, so it's at best metastable.", "ωB97M-V": -0.13, "PBE0-D3(BJ)": -0.01, "r²SCAN-D4": 0.06, "B2GP-PLYP-D3(BJ)": -0.23}, {"member": "Zr(vinyl)(OMe)3 (X = OMe, methoxo)", "note": "In ωB97M-V the anion lies above the neutral and a free electron, so it's at best metastable.", "ωB97M-V": -0.31, "PBE0-D3(BJ)": -0.24, "r²SCAN-D4": -0.15, "B2GP-PLYP-D3(BJ)": -0.41}], "agreement": {"margin": 0.05, "all methods": {"on_each_member's_sign": {"agree": 2, "disagree": 1}, "on_each_pair's_order": {"agree": 3, "disagree": 0}}, "PBE0-D3(BJ) against ωB97M-V": {"on_each_member's_sign": {"agree": 2, "disagree": 0, "too_close_to_tell": 1}, "on_each_pair's_order": {"agree": 3, "disagree": 0}, "mean_difference": 0.06, "mean_absolute_difference_as_percent_of_the_mean_size": 11.0, "mean_absolute_difference_in_changes_between_members_as_percent_of_their_mean_size": 7.7}, "r²SCAN-D4 against ωB97M-V": {"on_each_member's_sign": {"agree": 2, "disagree": 1}, "on_each_pair's_order": {"agree": 3, "disagree": 0}, "mean_difference": 0.103, "mean_absolute_difference_as_percent_of_the_mean_size": 21.5, "mean_absolute_difference_in_changes_between_members_as_percent_of_their_mean_size": 13.7}, "B2GP-PLYP-D3(BJ) against ωB97M-V": {"on_each_member's_sign": {"agree": 3, "disagree": 0}, "on_each_pair's_order": {"agree": 3, "disagree": 0}, "mean_difference": -0.11, "mean_absolute_difference_as_percent_of_the_mean_size": 18.2, "mean_absolute_difference_in_changes_between_members_as_percent_of_their_mean_size": 1.8}}}, {"quantity": "the peak of the total cross section for ionisation by electrons, in Å²", "methods_and_checks": ["The binary-encounter-Bethe (BEB) model, on PySCF's Hartree–Fock orbitals with its threshold moved to DFT's ionisation energy, or on G₀W₀'s levels from ωB97X-D3(BJ). Both have core potentials beyond Ne. On 1 measured peak cross section of a transition metal's compound, BEB on Hartree–Fock's levels is off by 0.30 Å² (2.0%), but that is too few to judge."], "members": [{"member": "Zr(vinyl)Cl3 (X = Cl)", "note": "Zr(vinyl)Cl3 has 1 further Zr–C contact at a bonding distance (2.60 Å).", "BEB on Hartree–Fock's levels": 17.2, "BEB on G₀W₀'s levels": 19.5}, {"member": "Zr(vinyl)(NMe2)3 (X = NMe2, dimethylamido)", "BEB on Hartree–Fock's levels": 33.0, "BEB on G₀W₀'s levels": 37.5}, {"member": "Zr(vinyl)(OMe)3 (X = OMe, methoxo)", "BEB on Hartree–Fock's levels": 21.8, "BEB on G₀W₀'s levels": 25.2}], "agreement": {"BEB on G₀W₀'s levels against BEB on Hartree–Fock's levels": {"on_each_member's_sign": {"agree": 3, "disagree": 0}, "on_each_pair's_order": {"agree": 3, "disagree": 0}, "mean_difference": 3.4, "mean_absolute_difference_as_percent_of_the_mean_size": 14.2, "mean_absolute_difference_in_changes_between_members_as_percent_of_their_mean_size": 13.9}}}, {"quantity": "the mean static electronic polarisability, in Å³", "methods_and_checks": ["ωB97M-V without its VV10 term, in PySCF, with all electrons in x2c-TZVPPall and diffuse functions. The polarisability is the electronic part alone, from the dipole in small static fields. The check that follows covers only the members that are marked as within it. On 16 measured polarisabilities (of hydrides, halides, three metallocenes and OsO4), ωB97M-V is off by a mean of 0.31 Å³ (3.6%), which passes the limit of 6% that was set beforehand, as do its trends."], "members": [{"member": "Zr(vinyl)Cl3 (X = Cl)", "note": "Zr(vinyl)Cl3 has 1 further Zr–C contact at a bonding distance (2.60 Å).", "ωB97M-V": 15.8}, {"member": "Zr(vinyl)(NMe2)3 (X = NMe2, dimethylamido)", "ωB97M-V": 26.3}, {"member": "Zr(vinyl)(OMe)3 (X = OMe, methoxo)", "ωB97M-V": 18.3}]}]}